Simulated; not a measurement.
{"formula": "Zn2GeSiAs4", "space_group": "I-4", "property": "large polarons", "method": {"name": "r²SCAN, by Fröhlich's model and Feynman's solution of it, from the band masses, the Born charges and the vibrations at Γ", "program": "dft", "known_error": "In our tests on six simple semiconductors and halides, the electrons' coupling lay within 20% of the value that follows from measurements in five (listed by Devreese, arXiv:cond-mat/0004497) and was half of it in CuCl (whose measured phonon we took from memory), and holes, edges of d or f bands and compounds of Pb, Bi or Po weren't tested."}, "notes": ["Spin–orbit coupling is left out. Where an edge is made of the levels of As, other than s levels, it can change that carrier's mass severalfold, and the other values change with the mass.", "Masses are in electron masses, at the polar phonons' energy from each band edge, and α is the Fröhlich coupling. The model leaves out short-range forces, which can trap a carrier whatever its α.", "Here k is in the reciprocal vectors of the cell that is given."], "caution": "Some of these results are doubtful; see the notes after them.", "structure": {"cell": {"a": 5.64, "c": 11.06}, "sites": [["Zn", "2a", 0, 0, 0], ["Zn", "2c", 0, 0.5, 0.25], ["Ge", "2b", 0, 0, 0.5], ["Si", "2d", 0, 0.5, 0.75], ["As", "8g", 0.2431, 0.256, 0.6276]], "relaxed_in": "r²SCAN", "starting_structure": "a calculated one from the Open Quantum Materials Database"}, "values": {"electron_frohlich_coupling": 0.085, "electron_polaron_binding_meV": 2.9, "electron_polaron_mass_m_e": 0.19, "hole_frohlich_coupling": 0.108, "hole_polaron_binding_meV": 3.7, "hole_polaron_mass_m_e": 0.32, "mean_longitudinal_polar_phonon_meV": 34}, "ground_state": {"method": "r²SCAN", "program": "dft", "energy_above_hull_meV_per_atom": 0, "magnetic_order": "none"}, "notes_on_the_results": {"notes": ["ε∞ is 12.13 and ε₀ is 13.8, and 1/ε∞ − 1/ε₀, as a mean over directions, is 0.00974. The longitudinal polar modes that screen most lie between 25 and 48 meV.", "Electrons, at the zone-boundary point k = (0.5, 0.5, 0): the conductivity mass is 0.19, and α uses ⟨√m⟩² = 0.19. Summed over the polar modes, α is 0.09, and with a mean phonon of 34 meV the length √(ħ/2mω) is 24.5 Å. The polaron is bound by 2.9 meV, and its mass is 0.19. Another valley at Γ, 0.09 eV further from the gap, is left out.", "Holes, at Γ: the conductivity mass is 0.31, and α uses ⟨√m⟩² = 0.30. Summed over the polar modes, α is 0.11, and with a mean phonon of 34 meV the length √(ħ/2mω) is 19.5 Å. The polaron is bound by 3.7 meV, and its mass is 0.32. By direction and band, the masses run from about 0.072 to 0.52 or more, so one mass stands for them only roughly.", "Each band within 0.12 eV of an edge is calculated out to 0.4 Å⁻¹ from it, and interpolated smoothly between the calculated directions. The conductivity mass is from the carriers' mean squared speed in those bands, by Boltzmann's weights. Their kT is set to two fifths of the phonons' energy, so that a parabolic band's current would be carried at that energy.", "For the coupling and the range of masses, a band is taken as a parabola in each direction, which understates α and the polaron's mass where it flattens further out. Where it doesn't reach the phonons' energy, the parabola is fitted where it comes nearest to that, and is rough. In the coupling, a split-off band counts by its Boltzmann factor at 300 K, or is left out if it's over 0.04 eV away and flat in some direction. A polaron's mass is the conductivity mass times the factor that Feynman's whole solution gives for the ellipsoid that best fits its band.", "With so narrow a calculated gap, ε∞ and a light band's mass can be far off, and the polarons' values with them.", "The remaining notes are on the crystal's structure and ground state.", "At its size, the gap in r²SCAN is typically 20 to 40% too narrow, by our tests, and can be under half the real one."]}, "run_times": {"this_property": ["r²SCAN DFPT Γ-point phonons, permittivity and Born charges with their ground state (8 atoms, 128 k-points, 960-point k-mesh for the field's response in a reduced basis): 14 min on 16 vCPUs (AMD EPYC).", "r²SCAN single point with band energies, 6 runs (8 atoms, 4×4×4 k-mesh): from 13 s (bands at 3 k-points) to 61 s (bands at 169 k-points) on 4 vCPUs, summing to 3.0 min.", "Together these used 4.0 vCPU-hours."]}}